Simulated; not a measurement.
{"formula": "AgSnF6", "space_group": "P-1", "property": "electric field gradients and quadrupole couplings", "method": {"name": "r²SCAN", "program": "dft", "known_error": "In our tests on 74 crystals, none a known magnet or with a U, 83 quadrupole couplings lay typically 10% from the measured ones, but small ones can be far off, and in four salts with nearly degenerate d orbitals Fe's Mössbauer splittings were mostly 1.6 to 3 times too large."}, "notes": ["The gradients are for atoms at rest. Vzz is the tensor's principal value of largest size. A site's number counts its element's sites in the structure's order.", "Spin–orbit coupling is left out, which can move the gradients at and beside Sn. In our tests it moved some heavy elements' by next to nothing, and Bi's in Bi₂Se₃ by over half.", "The gradients are those of the magnetic state, whose order, uneven filling of the orbitals or slight distortion can give a site a gradient or an asymmetry that the structure's symmetry forbids. Where it makes a site's atoms differ, the largest is given.", "The remaining notes are on the crystal's structure and ground state.", "r²SCAN can choose the wrong magnetic order, or give one to a crystal that really has none."], "caution": "The crystal's structure or ground state is in some doubt; see the notes after the results.", "structure": {"cell": {"a": 5.149, "b": 5.177, "c": 5.634, "alpha": 65.56, "beta": 88.91, "gamma": 60.87}, "sites": [["Ag", "1a", 0, 0, 0], ["Sn", "1f", 0.5, 0, 0.5], ["F", "2i", 0.1235, 0.1353, 0.2655], ["F", "2i", 0.2486, 0.1652, 0.7378], ["F", "2i", 0.4369, 0.4367, 0.2791]], "relaxed_in": "r²SCAN", "starting_structure": "a measured one from the Crystallography Open Database"}, "values": {"sites": {"Ag": {"Vzz_1e21_V_per_m2": -24.7, "asymmetry": 0.02, "Vzz_axis": "at 89° to its shortest bond (to F)"}, "Sn": {"Vzz_1e21_V_per_m2": -11.1, "asymmetry": 0.09}, "F1": {"Vzz_1e21_V_per_m2": 14.8, "asymmetry": 0.34}, "F2": {"Vzz_1e21_V_per_m2": 13.8, "asymmetry": 0.4}, "F3": {"Vzz_1e21_V_per_m2": 13.9, "asymmetry": 0.12}}}, "ground_state": {"method": "r²SCAN", "program": "dft", "energy_above_hull_meV_per_atom": 0, "magnetic_order": "antiferromagnetic"}, "notes_on_the_results": {"notes": ["By Löwdin's projections, Ag's d orbitals hold 9.31 electrons, and dxy + dx²−y² − (dxz + dyz)/2 − dz² is −0.63, with z along the axis of Vzz. These counts move charge from anions to cations, so they compare only between sites with like neighbours, and to about 0.03 electron. A positive imbalance makes Vzz more positive, but uneven p orbitals, which aren't counted, often outweigh it.", "The remaining notes are on the crystal's structure and ground state.", "Without a U, the gap in r²SCAN of a compound with moments on an open d shell can be several times too narrow."]}, "run_times": {"this_property": ["r²SCAN single point with electric field gradients (16 atoms, 168 k-points, spin-polarised): 16 s on 16 vCPUs (Intel Xeon).", "r²SCAN single point (16 atoms, 168 k-points, spin-polarised): 13 s on 16 vCPUs (AMD EPYC).", "Together these used 7.7 vCPU-minutes."]}}